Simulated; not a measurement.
{"formula": "NH4La(SO4)2", "space_group": "P2_1/m", "property": "electronic permittivity and Born charges", "method": {"name": "HSE06 perturbation theory, with the ions held, on the structure from r²SCAN", "program": "dft", "known_error": "In our tests of HSE06 on 19 crystals without moments, the electronic permittivity was typically 2% from the measured one, and at worst 35% too low, but no tested crystal was molecular or hydrogen-bonded."}, "notes": ["The indices and the reflectance, at normal incidence, hold well below the gap and above the vibrations, and the polarisability is by Clausius and Mossotti's relation. A single permittivity is a mean over directions, and the single index and the reflectance follow from the mean electronic permittivity. The principal indices are listed lowest first, and the birefringence is their spread.", "Tensors have x along a and y in the plane of a and b, and a Born tensor is that of the atom at its site's listed position, with a row for each direction of the field. An element's sites are numbered in the structure's order.", "The remaining notes are on the crystal's structure and ground state.", "The gap in r²SCAN is typically 20 to 30% too narrow, by our tests."], "caution": "Some of these results are doubtful; see the notes after them.", "values": {"electronic_permittivity": 2.6, "refractive_index": 1.61, "principal_refractive_indices": [1.595, 1.616, 1.625], "birefringence": 0.03, "reflectance_below_the_gap": 0.055, "electronic_polarisability_Å3_per_formula_unit": 14.8, "electronic_permittivity_tensor": [[2.57, 0, 0.04], [0, 2.61, 0], [0.04, 0, 2.62]], "born_charges_e": [{"site": "N", "mean": -0.57, "tensor": [[-0.77, 0, 0.01], [0, -0.47, 0], [0.03, 0, -0.45]]}, {"site": "H1", "mean": 0.4, "tensor": [[0.27, 0, -0.01], [0, 0.44, 0], [-0.03, 0, 0.5]]}, {"site": "H2", "mean": 0.55, "tensor": [[1.04, 0, -0.1], [0, 0.31, 0], [-0.16, 0, 0.3]]}, {"site": "H3", "mean": 0.47, "tensor": [[0.54, 0.07, 0.04], [0.04, 0.43, 0.03], [0.02, 0.02, 0.44]]}, {"site": "La", "mean": 4.38, "tensor": [[4.15, 0, 0.14], [0, 4.32, 0], [0.4, 0, 4.68]]}, {"site": "S1", "mean": 3.56, "tensor": [[3.09, 0, 0.15], [0, 3.84, 0], [0.63, 0, 3.76]]}, {"site": "S2", "mean": 4.04, "tensor": [[4.12, 0, 0.35], [0, 4.15, 0], [-0.4, 0, 3.86]]}, {"site": "O1", "mean": -1.64, "tensor": [[-1.38, 0, -0.85], [0, -1.02, 0], [-1.14, 0, -2.52]]}, {"site": "O2", "mean": -1.56, "tensor": [[-1.56, 0, 0.49], [0, -1.48, 0], [0.45, 0, -1.64]]}, {"site": "O3", "mean": -1.77, "tensor": [[-2.97, 0, 0.74], [0, -1.0, 0], [0.96, 0, -1.35]]}, {"site": "O4", "mean": -1.72, "tensor": [[-2.37, 0, -0.92], [0, -1.1, 0], [-0.72, 0, -1.68]]}, {"site": "O5", "mean": -1.57, "tensor": [[-1.35, -0.39, 0.01], [-0.4, -2.08, -0.36], [-0.08, -0.4, -1.26]]}, {"site": "O6", "mean": -1.75, "tensor": [[-0.99, -0.03, -0.04], [-0.07, -2.35, 1.09], [0.05, 0.97, -1.91]]}]}, "measured": ["Measured on NH4La(SO4)2 (phase not stated): refractive index 1.655 (least principal value)."], "structure": {"cell": {"a": 7.118, "b": 5.442, "c": 9.283, "beta": 98.46}, "sites": [["N", "2e", 0.1899, 0.25, 0.2043], ["H", "2e", 0.182, 0.25, 0.3134], ["H", "2e", 0.3306, 0.25, 0.1886], ["H", "4f", 0.1221, 0.0982, 0.1571], ["La", "2e", 0.2992, 0.25, 0.726], ["S", "2e", 0.6943, 0.25, 0.0702], ["S", "2e", 0.7768, 0.25, 0.5675], ["O", "2e", 0.566, 0.25, 0.9316], ["O", "2e", 0.5866, 0.25, 0.1972], ["O", "2e", 0.5962, 0.25, 0.6276], ["O", "2e", 0.9364, 0.25, 0.6894], ["O", "4f", 0.1852, 0.5268, 0.9178], ["O", "4f", 0.2127, 0.5267, 0.521]], "relaxed_in": "r²SCAN", "starting_structure": "a calculated one from the Materials Project"}, "ground_state": {"method": "r²SCAN", "program": "dft", "energy_above_hull_meV_per_atom": 0, "magnetic_order": "none"}, "notes_on_the_results": {"notes": ["The structure's stability wasn't tested in HSE06. In r²SCAN a vibration at Γ is imaginary, at 104i cm⁻¹."]}, "run_times": {"this_property": ["HSE06 single point (32 atoms, 8 k-points): 17 s on 16 vCPUs (AMD EPYC).", "HSE06 DFPT permittivity and Born charges with their ground state (32 atoms, 8 k-points, further k-points of its own for the field's response): 56 s on 16 vCPUs (AMD EPYC).", "Together these used 19 vCPU-minutes."]}}